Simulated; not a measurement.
{"formula": "Y5Rh4Sn", "space_group": "P4/mmm", "property": "Bader charges", "method": {"name": "r²SCAN, with Bader's analysis of the density", "program": "our DFT code", "known_error": "In our tests on over 100 crystals, our DFT code's and VASP's mean charges of an element differed by 0.01 e in the median, and by about 0.3 e at most, in perchlorates, where our DFT code's match a calculation with all the electrons."}, "notes": ["Sites are numbered by element in the order of the structure's list, and are given only where an element's atoms differ by 0.05 e or more.", "A Bader charge is not an oxidation state: in a salt it's usually smaller, and in an alloy it also counts how the atoms share the space.", "Our own script averages the atoms' charges, and gives any maximum of the density on a bond between two like atoms of a non-metal or metalloid to those atoms.", "Electrons between the atoms, as in an electride, count as an atom's unless the density has a maximum there.", "The values leave out spin–orbit coupling."], "values": {"mean_charges_e": {"Y": 1.59, "Rh": -1.69, "Sn": -1.19}, "charges_of_unlike_sites_e": {"Y1": 1.61, "Y2": 1.61, "Y3": 1.55, "Rh1": -1.63, "Rh2": -1.74}, "mean_basin_volumes_Å3": {"Y": 15.2, "Rh": 25.8, "Sn": 34.3}}, "structure": {"cell": {"a": 3.382, "c": 18.66}, "sites": [["Y", "1a", 0, 0, 0], ["Y", "2g", 0, 0, 0.1865], ["Y", "2g", 0, 0, 0.3724], ["Rh", "2h", 0.5, 0.5, 0.093], ["Rh", "2h", 0.5, 0.5, 0.281], ["Sn", "1d", 0.5, 0.5, 0.5]], "relaxed_in": "r²SCAN", "starting_structure": "a calculated one from the Alexandria database"}, "ground_state": {"method": "r²SCAN", "program": "our DFT code", "energy_above_hull_meV_per_atom": 43, "magnetic_order": "none"}, "run_times": {"this_property": ["Our DFT code, r²SCAN single point with Bader charges (10 atoms, 484 k-points): 21 s on 4 vCPUs (AMD EPYC)."]}}